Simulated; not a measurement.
{"material": "amorphous Si₀.₇Al₀.₃O₁.₅₉N₀.₁₈ on GaN", "family": "amorphous insulators on GaN and silicon carbide", "design": {"channel": "GaN", "host": "Si", "guest": "Al", "share": 0.3, "nitrogen": 0.1}, "what": "one periodic stack of amorphous Si₀.₇Al₀.₃O₁.₅₉N₀.₁₈ and GaN(0001), with two interfaces", "formula": "Al14Ga120H18N130O79Si32", "method": "Quenched from the melt with the learned potential PET-MAD, and partly relaxed in r²SCAN with the channel's inner planes held. The barriers use this stack's line-up, HSE06 edges for the channel, and dielectric-dependent PBE0 edges for the vibrating glass. The channel is two mirrored halves, whose backs are capped with hydrogen and face each other across a gap.", "check_against_measurements": {"summary": "Barriers for holes were compared with 18 photoemission values from three groups, mostly of simple oxides on GaN. A change of insulator within one group's values was 0.63 eV off, against 1.03 eV for predicting no change, but among the metal oxides alone it was hardly better than predicting no change. Barriers for electrons failed the same check (1.6 eV off, no better than no change), and oxynitrides, the interface's own dipole and the other properties are unchecked.", "properties": {"barrier for holes": {"bar": "missed, with an error in a change of 0.63 eV, where 0.5 was allowed and predicting no change gives 1.03", "least_change_taken_as_resolved": "0.65 eV"}}, "failed": {"barrier for electrons": "an error in a change of 1.63 eV, against a bar of 0.50 and 1.60 for predicting no change"}}, "known_limit": "Against 12 measured cases on GaN and SiC, ten of this method's conduction edges were within about 0.8 eV, as often high as low. MgO's was about 3 eV too low, and that of an oxide of Al and Ti 1.5 eV too high. So a change in the barrier for electrons between insulators was no better than predicting none.", "caveats": ["By our own rule, a cell is partly crystallised if its cations' strongest Bragg peak is over half a perfect crystal's. Glassy ones have 0.15 to 0.4 of it, and some lie between.", "The hybrid's gaps of these glasses can miss those of real films by about 2 eV either way. Silica's is 9.9 eV against a measured 8.9 (Afanas'ev and Stesmans, 2000), and MgO's barriers on GaN are 2.3 eV for holes and 0.1 for electrons, against a measured 1.2 and 2.8 (Supardan and colleagues, 2019)."], "against_photoemission": "This very pair wasn't compared. In the check's SiO₂ on GaN, the barrier for holes is within 0.1 eV of the median of 2 series of measurements (whose values span 1.2 eV). Nitrogen moves the valence edge, and this design may miss by another amount.", "quench_ps": 13.8, "partly_crystallised": false, "strongest_bragg_peak_of_the_cations": 0.218, "barriers_ev": {"electrons": 3.281, "holes": 1.645}, "r2scan_gap_at_one_k_point_ev": 2.005, "largest_force_left_ev_angstrom": 0.065, "structure_from_learned_potential": {"lattice_angstrom": [[9.567, 5.524, 0.0], [-9.567, 5.524, 0.0], [0.0, 0.0, 46.993]], "sites_fractional": [["Ga", 0.0033, 0.5028, 0.5948], ["Ga", 0.1755, 0.8351, 0.5933], ["Ga", 0.0006, 0.0031, 0.5905], ["Ga", 0.1654, 0.3408, 0.5969], ["Ga", 0.3337, 0.679, 0.5983], ["Ga", 0.3317, 0.175, 0.5989], ["Ga", 0.4962, 0.4997, 0.5977], ["Ga", 0.6594, 0.8268, 0.5986], ["Ga", 0.497, 0.0192, 0.5987], ["Ga", 0.6728, 0.3408, 0.5985], ["Ga", 0.8308, 0.6667, 0.5965], ["Ga", 0.8273, 0.1649, 0.5974], ["N", 0.1673, 0.666, 0.5805], ["N", 0.331, 0.0129, 0.582], ["N", 0.163, 0.1733, 0.5826], ["N", 0.3315, 0.5065, 0.5838], ["N", 0.5021, 0.846, 0.5858], ["N", 0.5017, 0.3354, 0.5841], ["N", 0.6634, 0.6654, 0.5832], ["N", 0.8284, 0.9951, 0.5845], ["N", 0.6677, 0.1721, 0.5832], ["N", 0.8376, 0.5054, 0.5829], ["N", 0.0029, 0.8353, 0.5846], ["N", 0.9953, 0.329, 0.5838], ["Ga", 0.1674, 0.6658, 0.5403], ["Ga", 0.3344, 0.003, 0.5413], ["Ga", 0.1686, 0.1692, 0.5409], ["Ga", 0.3335, 0.5014, 0.5422], ["Ga", 0.4997, 0.8352, 0.543], ["Ga", 0.5005, 0.3333, 0.5426], ["Ga", 0.6654, 0.6659, 0.5419], ["Ga", 0.8307, 0.9991, 0.5415], ["Ga", 0.6661, 0.1674, 0.5421], ["Ga", 0.8332, 0.4997, 0.5417], ["Ga", 0.0002, 0.8318, 0.5411], ["Ga", 0.9995, 0.3323, 0.5418], ["N", 0.0, 0.5, 0.5282], ["N", 0.1667, 0.8333, 0.5282], ["N", 0.0, 0.0, 0.5282], ["N", 0.1667, 0.3333, 0.5282], ["N", 0.3333, 0.6667, 0.5282], ["N", 0.3333, 0.1667, 0.5282], ["N", 0.5, 0.5, 0.5282], ["N", 0.6667, 0.8333, 0.5282], ["N", 0.5, 0.0, 0.5282], ["N", 0.6667, 0.3333, 0.5282], ["N", 0.8333, 0.6667, 0.5282], ["N", 0.8333, 0.1667, 0.5282], ["Ga", 0.0, 0.5, 0.4865], ["Ga", 0.1667, 0.8333, 0.4865], ["Ga", 0.0, 0.0, 0.4865], ["Ga", 0.1667, 0.3333, 0.4865], ["Ga", 0.3333, 0.6667, 0.4865], ["Ga", 0.3333, 0.1667, 0.4865], ["Ga", 0.5, 0.5, 0.4865], ["Ga", 0.6667, 0.8333, 0.4865], ["Ga", 0.5, 0.0, 0.4865], ["Ga", 0.6667, 0.3333, 0.4865], ["Ga", 0.8333, 0.6667, 0.4865], ["Ga", 0.8333, 0.1667, 0.4865], ["N", 0.1667, 0.6667, 0.4729], ["N", 0.3333, 1.0, 0.4729], ["N", 0.1667, 0.1667, 0.4729], ["N", 0.3333, 0.5, 0.4729], ["N", 0.5, 0.8333, 0.4729], ["N", 0.5, 0.3333, 0.4729], ["N", 0.6667, 0.6667, 0.4729], ["N", 0.8333, 1.0, 0.4729], ["N", 0.6667, 0.1667, 0.4729], ["N", 0.8333, 0.5, 0.4729], ["N", 0.0, 0.8333, 0.4729], ["N", 1.0, 0.3333, 0.4729], ["Ga", 0.1667, 0.6667, 0.4313], ["Ga", 0.3333, 1.0, 0.4313], ["Ga", 0.1667, 0.1667, 0.4313], ["Ga", 0.3333, 0.5, 0.4313], ["Ga", 0.5, 0.8333, 0.4313], ["Ga", 0.5, 0.3333, 0.4313], ["Ga", 0.6667, 0.6667, 0.4313], ["Ga", 0.8333, 1.0, 0.4313], ["Ga", 0.6667, 0.1667, 0.4313], ["Ga", 0.8333, 0.5, 0.4313], ["Ga", 0.0, 0.8333, 0.4313], ["Ga", 1.0, 0.3333, 0.4313], ["N", 0.0, 0.5, 0.4176], ["N", 0.1667, 0.8333, 0.4176], ["N", 0.0, 0.0, 0.4176], ["N", 0.1667, 0.3333, 0.4176], ["N", 0.3333, 0.6667, 0.4176], ["N", 0.3333, 0.1667, 0.4176], ["N", 0.5, 0.5, 0.4176], ["N", 0.6667, 0.8333, 0.4176], ["N", 0.5, 0.0, 0.4176], ["N", 0.6667, 0.3333, 0.4176], ["N", 0.8333, 0.6667, 0.4176], ["N", 0.8333, 0.1667, 0.4176], ["Ga", 0.0, 0.5, 0.376], ["Ga", 0.1667, 0.8333, 0.376], ["Ga", 0.0, 0.0, 0.376], ["Ga", 0.1667, 0.3333, 0.376], ["Ga", 0.3333, 0.6667, 0.376], ["Ga", 0.3333, 0.1667, 0.376], ["Ga", 0.5, 0.5, 0.376], ["Ga", 0.6667, 0.8333, 0.376], ["Ga", 0.5, 0.0, 0.376], ["Ga", 0.6667, 0.3333, 0.376], ["Ga", 0.8333, 0.6667, 0.376], ["Ga", 0.8333, 0.1667, 0.376], ["N", 0.1667, 0.6667, 0.3624], ["N", 0.3333, 1.0, 0.3624], ["N", 0.1667, 0.1667, 0.3624], ["N", 0.3333, 0.5, 0.3624], ["N", 0.5, 0.8333, 0.3624], ["N", 0.5, 0.3333, 0.3624], ["N", 0.6667, 0.6667, 0.3624], ["N", 0.8333, 1.0, 0.3624], ["N", 0.6667, 0.1667, 0.3624], ["N", 0.8333, 0.5, 0.3624], ["N", 0.0, 0.8333, 0.3624], ["N", 1.0, 0.3333, 0.3624], ["H", 0.3333, 1.0, 0.3407], ["H", 0.1667, 0.1667, 0.3407], ["H", 0.3333, 0.5, 0.3407], ["H", 0.5, 0.8333, 0.3407], ["H", 0.6667, 0.6667, 0.3407], ["H", 0.6667, 0.1667, 0.3407], ["H", 0.8333, 0.5, 0.3407], ["H", 0.0, 0.8333, 0.3407], ["H", 1.0, 0.3333, 0.3407], ["Ga", 0.0081, 0.5032, 0.0], ["Ga", 0.1684, 0.8325, 0.0011], ["Ga", 0.9992, 0.9951, 0.9989], ["Ga", 0.1685, 0.3306, 0.0003], ["Ga", 0.3356, 0.6603, 0.9989], ["Ga", 0.3377, 0.173, 0.9994], ["Ga", 0.5093, 0.5038, 0.003], ["Ga", 0.6651, 0.8329, 0.9987], ["Ga", 0.5023, 0.0061, 0.9984], ["Ga", 0.6736, 0.3415, 0.0007], ["Ga", 0.8396, 0.6715, 0.0048], ["Ga", 0.837, 0.1734, 0.9973], ["N", 0.1752, 0.6682, 0.0136], ["N", 0.3373, 0.0044, 0.0119], ["N", 0.167, 0.163, 0.0127], ["N", 0.3376, 0.4979, 0.0141], ["N", 0.4972, 0.8364, 0.0118], ["N", 0.5042, 0.3333, 0.015], ["N", 0.6733, 0.6753, 0.0156], ["N", 0.8329, 0.0029, 0.0111], ["N", 0.6669, 0.1684, 0.0125], ["N", 0.8403, 0.503, 0.015], ["N", 0.005, 0.8362, 0.016], ["N", 0.0034, 0.3318, 0.0142], ["Ga", 0.1678, 0.6663, 0.0551], ["Ga", 0.3345, 0.001, 0.0547], ["Ga", 0.1665, 0.1659, 0.0548], ["Ga", 0.3333, 0.4997, 0.0555], ["Ga", 0.4993, 0.8337, 0.0544], ["Ga", 0.5006, 0.3328, 0.0559], ["Ga", 0.6675, 0.6685, 0.0563], ["Ga", 0.8333, 0.0008, 0.0539], ["Ga", 0.6669, 0.1666, 0.0547], ["Ga", 0.8344, 0.4997, 0.056], ["Ga", 0.001, 0.8345, 0.0564], ["Ga", 1.0, 0.3325, 0.0551], ["N", 0.0, 0.5, 0.0689], ["N", 0.1667, 0.8333, 0.0689], ["N", 0.0, 0.0, 0.0689], ["N", 0.1667, 0.3333, 0.0689], ["N", 0.3333, 0.6667, 0.0689], ["N", 0.3333, 0.1667, 0.0689], ["N", 0.5, 0.5, 0.0689], ["N", 0.6667, 0.8333, 0.0689], ["N", 0.5, 0.0, 0.0689], ["N", 0.6667, 0.3333, 0.0689], ["N", 0.8333, 0.6667, 0.0689], ["N", 0.8333, 0.1667, 0.0689], ["Ga", 0.0, 0.5, 0.1105], ["Ga", 0.1667, 0.8333, 0.1105], ["Ga", 0.0, 0.0, 0.1105], ["Ga", 0.1667, 0.3333, 0.1105], ["Ga", 0.3333, 0.6667, 0.1105], ["Ga", 0.3333, 0.1667, 0.1105], ["Ga", 0.5, 0.5, 0.1105], ["Ga", 0.6667, 0.8333, 0.1105], ["Ga", 0.5, 0.0, 0.1105], ["Ga", 0.6667, 0.3333, 0.1105], ["Ga", 0.8333, 0.6667, 0.1105], ["Ga", 0.8333, 0.1667, 0.1105], ["N", 0.1667, 0.6667, 0.1242], ["N", 0.3333, 1.0, 0.1242], ["N", 0.1667, 0.1667, 0.1242], ["N", 0.3333, 0.5, 0.1242], ["N", 0.5, 0.8333, 0.1242], ["N", 0.5, 0.3333, 0.1242], ["N", 0.6667, 0.6667, 0.1242], ["N", 0.8333, 1.0, 0.1242], ["N", 0.6667, 0.1667, 0.1242], ["N", 0.8333, 0.5, 0.1242], ["N", 0.0, 0.8333, 0.1242], ["N", 1.0, 0.3333, 0.1242], ["Ga", 0.1667, 0.6667, 0.1658], ["Ga", 0.3333, 1.0, 0.1658], ["Ga", 0.1667, 0.1667, 0.1658], ["Ga", 0.3333, 0.5, 0.1658], ["Ga", 0.5, 0.8333, 0.1658], ["Ga", 0.5, 0.3333, 0.1658], ["Ga", 0.6667, 0.6667, 0.1658], ["Ga", 0.8333, 1.0, 0.1658], ["Ga", 0.6667, 0.1667, 0.1658], ["Ga", 0.8333, 0.5, 0.1658], ["Ga", 0.0, 0.8333, 0.1658], ["Ga", 1.0, 0.3333, 0.1658], ["N", 0.0, 0.5, 0.1794], ["N", 0.1667, 0.8333, 0.1794], ["N", 0.0, 0.0, 0.1794], ["N", 0.1667, 0.3333, 0.1794], ["N", 0.3333, 0.6667, 0.1794], ["N", 0.3333, 0.1667, 0.1794], ["N", 0.5, 0.5, 0.1794], ["N", 0.6667, 0.8333, 0.1794], ["N", 0.5, 0.0, 0.1794], ["N", 0.6667, 0.3333, 0.1794], ["N", 0.8333, 0.6667, 0.1794], ["N", 0.8333, 0.1667, 0.1794], ["Ga", 0.0, 0.5, 0.2211], ["Ga", 0.1667, 0.8333, 0.2211], ["Ga", 0.0, 0.0, 0.2211], ["Ga", 0.1667, 0.3333, 0.2211], ["Ga", 0.3333, 0.6667, 0.2211], ["Ga", 0.3333, 0.1667, 0.2211], ["Ga", 0.5, 0.5, 0.2211], ["Ga", 0.6667, 0.8333, 0.2211], ["Ga", 0.5, 0.0, 0.2211], ["Ga", 0.6667, 0.3333, 0.2211], ["Ga", 0.8333, 0.6667, 0.2211], ["Ga", 0.8333, 0.1667, 0.2211], ["N", 0.1667, 0.6667, 0.2347], ["N", 0.3333, 1.0, 0.2347], ["N", 0.1667, 0.1667, 0.2347], ["N", 0.3333, 0.5, 0.2347], ["N", 0.5, 0.8333, 0.2347], ["N", 0.5, 0.3333, 0.2347], ["N", 0.6667, 0.6667, 0.2347], ["N", 0.8333, 1.0, 0.2347], ["N", 0.6667, 0.1667, 0.2347], ["N", 0.8333, 0.5, 0.2347], ["N", 0.0, 0.8333, 0.2347], ["N", 1.0, 0.3333, 0.2347], ["H", 0.3333, 1.0, 0.2564], ["H", 0.1667, 0.1667, 0.2564], ["H", 0.3333, 0.5, 0.2564], ["H", 0.5, 0.8333, 0.2564], ["H", 0.6667, 0.6667, 0.2564], ["H", 0.6667, 0.1667, 0.2564], ["H", 0.8333, 0.5, 0.2564], ["H", 0.0, 0.8333, 0.2564], ["H", 1.0, 0.3333, 0.2564], ["Si", 0.1561, 0.7929, 0.7504], ["Si", 0.4307, 0.4272, 0.7969], ["Al", 0.1364, 0.9377, 0.8379], ["O", 0.5499, 0.4722, 0.874], ["N", 0.5446, 0.7013, 0.6951], ["O", 0.6666, 0.9322, 0.6764], ["O", 0.1235, 0.4286, 0.7794], ["O", 0.0103, 0.7428, 0.767], ["O", 0.2394, 0.7176, 0.7601], ["O", 0.8525, 0.3931, 0.9146], ["N", 0.0135, 0.4857, 0.961], ["O", 0.6241, 0.7655, 0.6366], ["O", 0.7882, 0.1218, 0.8294], ["Al", 0.2234, 0.2253, 0.7173], ["Al", 0.1813, 0.5442, 0.7511], ["Al", 0.7317, 0.2484, 0.8459], ["Si", 0.5409, 0.5462, 0.9038], ["O", 0.8612, 0.2638, 0.8725], ["O", 0.9212, 0.1214, 0.684], ["O", 0.9946, 0.8545, 0.8162], ["Si", 0.4869, 0.2985, 0.8754], ["O", 0.5766, 0.9394, 0.726], ["Si", 0.9347, 0.9838, 0.6958], ["O", 0.4241, 0.9401, 0.8421], ["Si", 0.4429, 0.9552, 0.9222], ["O", 0.6879, 0.5691, 0.9184], ["O", 0.7021, 0.3574, 0.7723], ["O", 0.3579, 0.0242, 0.708], ["Si", 0.4796, 0.5969, 0.7251], ["O", 0.8165, 0.9207, 0.7212], ["O", 0.2925, 0.0595, 0.8232], ["O", 0.3704, 0.2206, 0.9604], ["O", 0.1708, 0.1679, 0.9136], ["N", 0.7101, 0.3554, 0.6376], ["Al", 0.1549, 0.4664, 0.9447], ["Si", 0.3159, 0.3424, 0.6504], ["Si", 0.341, 0.9329, 0.65], ["O", 0.1862, 0.3808, 0.6412], ["O", 0.0354, 0.6403, 0.8161], ["O", 0.1366, 0.797, 0.8601], ["O", 0.7826, 0.3929, 0.8251], ["Si", 0.4775, 0.7219, 0.941], ["N", 0.54, 0.7047, 0.9077], ["O", 0.6108, 0.7951, 0.9617], ["O", 0.9815, 0.9448, 0.9615], ["O", 0.8044, 0.1303, 0.6354], ["Si", 0.4458, 0.0875, 0.8304], ["O", 0.8534, 0.6691, 0.9631], ["O", 0.8763, 0.8609, 0.6722], ["O", 0.6579, 0.5411, 0.6757], ["O", 0.173, 0.5817, 0.6814], ["Al", 0.1478, 0.8807, 0.8939], ["Si", 0.6485, 0.8498, 0.7166], ["O", 0.4174, 0.8766, 0.6728], ["N", 0.1214, 0.7768, 0.7135], ["O", 0.5359, 0.4845, 0.7244], ["O", 0.2694, 0.1964, 0.6342], ["O", 0.5285, 0.7862, 0.8553], ["O", 0.3457, 0.6482, 0.6393], ["O", 0.5892, 0.7341, 0.7464], ["O", 0.9205, 0.5545, 0.6822], ["O", 0.2731, 0.3135, 0.7925], ["Si", 0.9693, 0.406, 0.8917], ["O", 0.0413, 0.5116, 0.7285], ["O", 0.2768, 0.8257, 0.6241], ["O", 0.1372, 0.8221, 0.9635], ["O", 0.6684, 0.1517, 0.6802], ["O", 0.2635, 0.6654, 0.8404], ["O", 0.0573, 0.5196, 0.6318], ["Si", 0.8534, 0.3644, 0.9486], ["Si", 0.1681, 0.1617, 0.8797], ["Si", 0.1127, 0.6501, 0.8458], ["O", 0.8176, 0.2101, 0.9597], ["O", 0.4645, 0.8021, 0.8012], ["Si", 0.5971, 0.2243, 0.6577], ["O", 0.9888, 0.1574, 0.7929], ["Si", 0.518, 0.4135, 0.6928], ["O", 0.3143, 0.9566, 0.9074], ["O", 0.5384, 0.3822, 0.8075], ["O", 0.7446, 0.9142, 0.7921], ["N", 0.7, 0.3767, 0.9587], ["Al", 0.7231, 0.7166, 0.6601], ["O", 0.1018, 0.421, 0.909], ["O", 0.3239, 0.5375, 0.735], ["N", 0.3403, 0.348, 0.686], ["O", 0.2055, 0.9295, 0.6636], ["O", 0.3967, 0.8106, 0.9383], ["O", 0.7579, 0.1483, 0.7738], ["O", 0.5585, 0.9631, 0.8995], ["Si", 0.6383, 0.1898, 0.7735], ["O", 0.5058, 0.0677, 0.9498], ["O", 0.5344, 0.1306, 0.746], ["Al", 0.7939, 0.518, 0.6576], ["Si", 0.7783, 0.0907, 0.6679], ["O", 0.5056, 0.2632, 0.908], ["Al", 0.5156, 0.006, 0.701], ["Al", 0.282, 0.2866, 0.938], ["O", 0.8163, 0.6591, 0.6353], ["Si", 0.1216, 0.2845, 0.776], ["N", 0.4748, 0.0867, 0.6372], ["Al", 0.5821, 0.7687, 0.7842], ["Si", 0.0026, 0.8191, 0.9497], ["O", 0.7897, 0.6052, 0.7986], ["Si", 0.1844, 0.5327, 0.6501], ["O", 0.1754, 0.3277, 0.9605], ["Al", 0.5219, 0.2329, 0.9428], ["O", 0.335, 0.5959, 0.959], ["O", 0.3247, 0.2486, 0.8667], ["O", 0.5433, 0.1254, 0.8017], ["O", 0.0199, 0.5301, 0.8686], ["O", 0.2539, 0.9611, 0.7581], ["Si", 0.9577, 0.7139, 0.7995], ["O", 0.4579, 0.4628, 0.6355], ["O", 0.4989, 0.5865, 0.7926], ["Si", 0.0568, 0.6029, 0.7012], ["N", 0.1063, 0.0375, 0.7041], ["O", 0.1196, 0.9974, 0.872], ["Si", 0.3737, 0.0919, 0.7412], ["Si", 0.7083, 0.4378, 0.8017], ["Al", 0.8751, 0.1113, 0.8624], ["Si", 0.6041, 0.8539, 0.8855], ["O", 0.769, 0.9536, 0.8792], ["O", 0.5433, 0.2823, 0.6847], ["O", 0.0534, 0.1838, 0.8633], ["Si", 0.1767, 0.9338, 0.6973], ["O", 0.3531, 0.2219, 0.7389], ["N", 0.5499, 0.2135, 0.8545], ["Si", 0.8195, 0.0793, 0.7963], ["O", 0.007, 0.8001, 0.9163], ["O", 0.3997, 0.4404, 0.9207], ["Si", 0.4202, 0.7966, 0.8334], ["Si", 0.7034, 0.5363, 0.9506], ["O", 0.5699, 0.5201, 0.9669], ["O", 0.1241, 0.2465, 0.7432], ["Al", 0.5015, 0.7698, 0.6629]]}, "structure_after_r2scan": {"lattice_angstrom": [[9.567, 5.524, 0.0], [-9.567, 5.524, 0.0], [0.0, 0.0, 46.993]], "sites_fractional": [["Ga", 0.0044, 0.5016, 0.5947], ["Ga", 0.1772, 0.834, 0.5939], ["Ga", 0.003, 0.0037, 0.5918], ["Ga", 0.1659, 0.3402, 0.5967], ["Ga", 0.3334, 0.6783, 0.5988], ["Ga", 0.3313, 0.1725, 0.5992], ["Ga", 0.4978, 0.5, 0.5985], ["Ga", 0.6601, 0.8228, 0.6], ["Ga", 0.4973, 0.0156, 0.5993], ["Ga", 0.6716, 0.338, 0.5985], ["Ga", 0.8319, 0.6644, 0.5968], ["Ga", 0.8319, 0.1685, 0.5983], ["N", 0.1681, 0.6658, 0.5804], ["N", 0.332, 0.011, 0.5822], ["N", 0.1643, 0.1733, 0.5825], ["N", 0.3332, 0.5068, 0.5842], ["N", 0.5036, 0.8432, 0.5861], ["N", 0.5009, 0.3336, 0.5842], ["N", 0.6658, 0.6635, 0.5829], ["N", 0.8292, 0.9948, 0.5859], ["N", 0.6686, 0.1696, 0.5837], ["N", 0.8379, 0.5028, 0.583], ["N", 0.0042, 0.8348, 0.585], ["N", 0.9981, 0.3303, 0.583], ["Ga", 0.1675, 0.6658, 0.5404], ["Ga", 0.3346, 0.0029, 0.5416], ["Ga", 0.1685, 0.1692, 0.5411], ["Ga", 0.3339, 0.5016, 0.5426], ["Ga", 0.5002, 0.8349, 0.5434], ["Ga", 0.5003, 0.3332, 0.5429], ["Ga", 0.6656, 0.6656, 0.542], ["Ga", 0.8304, 0.9989, 0.5424], ["Ga", 0.6663, 0.167, 0.5425], ["Ga", 0.8333, 0.4995, 0.5419], ["Ga", 0.0004, 0.8319, 0.5416], ["Ga", 1.0, 0.3326, 0.5417], ["N", 0.0, 0.5, 0.5282], ["N", 0.1667, 0.8333, 0.5282], ["N", 0.0, 0.0, 0.5282], ["N", 0.1667, 0.3333, 0.5282], ["N", 0.3333, 0.6667, 0.5282], ["N", 0.3333, 0.1667, 0.5282], ["N", 0.5, 0.5, 0.5282], ["N", 0.6667, 0.8333, 0.5282], ["N", 0.5, 0.0, 0.5282], ["N", 0.6667, 0.3333, 0.5282], ["N", 0.8333, 0.6667, 0.5282], ["N", 0.8333, 0.1667, 0.5282], ["Ga", 0.0, 0.5, 0.4865], ["Ga", 0.1667, 0.8333, 0.4865], ["Ga", 0.0, 0.0, 0.4865], ["Ga", 0.1667, 0.3333, 0.4865], ["Ga", 0.3333, 0.6667, 0.4865], ["Ga", 0.3333, 0.1667, 0.4865], ["Ga", 0.5, 0.5, 0.4865], ["Ga", 0.6667, 0.8333, 0.4865], ["Ga", 0.5, 0.0, 0.4865], ["Ga", 0.6667, 0.3333, 0.4865], ["Ga", 0.8333, 0.6667, 0.4865], ["Ga", 0.8333, 0.1667, 0.4865], ["N", 0.1667, 0.6667, 0.4729], ["N", 0.3333, 1.0, 0.4729], ["N", 0.1667, 0.1667, 0.4729], ["N", 0.3333, 0.5, 0.4729], ["N", 0.5, 0.8333, 0.4729], ["N", 0.5, 0.3333, 0.4729], ["N", 0.6667, 0.6667, 0.4729], ["N", 0.8333, 1.0, 0.4729], ["N", 0.6667, 0.1667, 0.4729], ["N", 0.8333, 0.5, 0.4729], ["N", 0.0, 0.8333, 0.4729], ["N", 1.0, 0.3333, 0.4729], ["Ga", 0.1667, 0.6667, 0.4313], ["Ga", 0.3333, 1.0, 0.4313], ["Ga", 0.1667, 0.1667, 0.4313], ["Ga", 0.3333, 0.5, 0.4313], ["Ga", 0.5, 0.8333, 0.4313], ["Ga", 0.5, 0.3333, 0.4313], ["Ga", 0.6667, 0.6667, 0.4313], ["Ga", 0.8333, 1.0, 0.4313], ["Ga", 0.6667, 0.1667, 0.4313], ["Ga", 0.8333, 0.5, 0.4313], ["Ga", 0.0, 0.8333, 0.4313], ["Ga", 1.0, 0.3333, 0.4313], ["N", 0.0, 0.5, 0.4176], ["N", 0.1667, 0.8333, 0.4176], ["N", 0.0, 0.0, 0.4176], ["N", 0.1667, 0.3333, 0.4176], ["N", 0.3333, 0.6667, 0.4176], ["N", 0.3333, 0.1667, 0.4176], ["N", 0.5, 0.5, 0.4176], ["N", 0.6667, 0.8333, 0.4176], ["N", 0.5, 0.0, 0.4176], ["N", 0.6667, 0.3333, 0.4176], ["N", 0.8333, 0.6667, 0.4176], ["N", 0.8333, 0.1667, 0.4176], ["Ga", 0.0, 0.5, 0.376], ["Ga", 0.1667, 0.8333, 0.376], ["Ga", 0.0, 0.0, 0.376], ["Ga", 0.1667, 0.3333, 0.376], ["Ga", 0.3333, 0.6667, 0.376], ["Ga", 0.3333, 0.1667, 0.376], ["Ga", 0.5, 0.5, 0.376], ["Ga", 0.6667, 0.8333, 0.376], ["Ga", 0.5, 0.0, 0.376], ["Ga", 0.6667, 0.3333, 0.376], ["Ga", 0.8333, 0.6667, 0.376], ["Ga", 0.8333, 0.1667, 0.376], ["N", 0.1667, 0.6667, 0.3624], ["N", 0.3333, 1.0, 0.3624], ["N", 0.1667, 0.1667, 0.3624], ["N", 0.3333, 0.5, 0.3624], ["N", 0.5, 0.8333, 0.3624], ["N", 0.5, 0.3333, 0.3624], ["N", 0.6667, 0.6667, 0.3624], ["N", 0.8333, 1.0, 0.3624], ["N", 0.6667, 0.1667, 0.3624], ["N", 0.8333, 0.5, 0.3624], ["N", 0.0, 0.8333, 0.3624], ["N", 1.0, 0.3333, 0.3624], ["H", 0.3333, 1.0, 0.3407], ["H", 0.1667, 0.1667, 0.3407], ["H", 0.3333, 0.5, 0.3407], ["H", 0.5, 0.8333, 0.3407], ["H", 0.6667, 0.6667, 0.3407], ["H", 0.6667, 0.1667, 0.3407], ["H", 0.8333, 0.5, 0.3407], ["H", 0.0, 0.8333, 0.3407], ["H", 1.0, 0.3333, 0.3407], ["Ga", 0.0042, 0.5003, 0.9996], ["Ga", 0.1648, 0.8301, 0.0009], ["Ga", 0.9953, 0.9922, 0.9989], ["Ga", 0.1651, 0.3274, 0.0003], ["Ga", 0.332, 0.6575, 0.9986], ["Ga", 0.3344, 0.1703, 0.9995], ["Ga", 0.5059, 0.5013, 0.0029], ["Ga", 0.6613, 0.8299, 0.9986], ["Ga", 0.4989, 0.0033, 0.9977], ["Ga", 0.6697, 0.3383, 0.0006], ["Ga", 0.8358, 0.6684, 0.0045], ["Ga", 0.8334, 0.1711, 0.9974], ["N", 0.1716, 0.6655, 0.0133], ["N", 0.3341, 0.0017, 0.0118], ["N", 0.1638, 0.1602, 0.0127], ["N", 0.3345, 0.4954, 0.014], ["N", 0.4937, 0.8339, 0.0118], ["N", 0.5012, 0.331, 0.0149], ["N", 0.6703, 0.6726, 0.0155], ["N", 0.8295, 0.0005, 0.011], ["N", 0.6636, 0.1661, 0.0125], ["N", 0.8369, 0.5004, 0.0147], ["N", 0.0012, 0.8332, 0.0159], ["N", 0.0007, 0.3296, 0.0141], ["Ga", 0.1674, 0.666, 0.0549], ["Ga", 0.3342, 0.0006, 0.0545], ["Ga", 0.1661, 0.1656, 0.0547], ["Ga", 0.3329, 0.4994, 0.0554], ["Ga", 0.4987, 0.8336, 0.0543], ["Ga", 0.5003, 0.3326, 0.0558], ["Ga", 0.6673, 0.6683, 0.0562], ["Ga", 0.8328, 0.0005, 0.0538], ["Ga", 0.6662, 0.1662, 0.0546], ["Ga", 0.8341, 0.4995, 0.0558], ["Ga", 0.0005, 0.8341, 0.0563], ["Ga", 0.9997, 0.3323, 0.055], ["N", 0.0, 0.5, 0.0689], ["N", 0.1667, 0.8333, 0.0689], ["N", 0.0, 0.0, 0.0689], ["N", 0.1667, 0.3333, 0.0689], ["N", 0.3333, 0.6667, 0.0689], ["N", 0.3333, 0.1667, 0.0689], ["N", 0.5, 0.5, 0.0689], ["N", 0.6667, 0.8333, 0.0689], ["N", 0.5, 0.0, 0.0689], ["N", 0.6667, 0.3333, 0.0689], ["N", 0.8333, 0.6667, 0.0689], ["N", 0.8333, 0.1667, 0.0689], ["Ga", 0.0, 0.5, 0.1105], ["Ga", 0.1667, 0.8333, 0.1105], ["Ga", 0.0, 0.0, 0.1105], ["Ga", 0.1667, 0.3333, 0.1105], ["Ga", 0.3333, 0.6667, 0.1105], ["Ga", 0.3333, 0.1667, 0.1105], ["Ga", 0.5, 0.5, 0.1105], ["Ga", 0.6667, 0.8333, 0.1105], ["Ga", 0.5, 0.0, 0.1105], ["Ga", 0.6667, 0.3333, 0.1105], ["Ga", 0.8333, 0.6667, 0.1105], ["Ga", 0.8333, 0.1667, 0.1105], ["N", 0.1667, 0.6667, 0.1242], ["N", 0.3333, 1.0, 0.1242], ["N", 0.1667, 0.1667, 0.1242], ["N", 0.3333, 0.5, 0.1242], ["N", 0.5, 0.8333, 0.1242], ["N", 0.5, 0.3333, 0.1242], ["N", 0.6667, 0.6667, 0.1242], ["N", 0.8333, 1.0, 0.1242], ["N", 0.6667, 0.1667, 0.1242], ["N", 0.8333, 0.5, 0.1242], ["N", 0.0, 0.8333, 0.1242], ["N", 1.0, 0.3333, 0.1242], ["Ga", 0.1667, 0.6667, 0.1658], ["Ga", 0.3333, 1.0, 0.1658], ["Ga", 0.1667, 0.1667, 0.1658], ["Ga", 0.3333, 0.5, 0.1658], ["Ga", 0.5, 0.8333, 0.1658], ["Ga", 0.5, 0.3333, 0.1658], ["Ga", 0.6667, 0.6667, 0.1658], ["Ga", 0.8333, 1.0, 0.1658], ["Ga", 0.6667, 0.1667, 0.1658], ["Ga", 0.8333, 0.5, 0.1658], ["Ga", 0.0, 0.8333, 0.1658], ["Ga", 1.0, 0.3333, 0.1658], ["N", 0.0, 0.5, 0.1794], ["N", 0.1667, 0.8333, 0.1794], ["N", 0.0, 0.0, 0.1794], ["N", 0.1667, 0.3333, 0.1794], ["N", 0.3333, 0.6667, 0.1794], ["N", 0.3333, 0.1667, 0.1794], ["N", 0.5, 0.5, 0.1794], ["N", 0.6667, 0.8333, 0.1794], ["N", 0.5, 0.0, 0.1794], ["N", 0.6667, 0.3333, 0.1794], ["N", 0.8333, 0.6667, 0.1794], ["N", 0.8333, 0.1667, 0.1794], ["Ga", 0.0, 0.5, 0.2211], ["Ga", 0.1667, 0.8333, 0.2211], ["Ga", 0.0, 0.0, 0.2211], ["Ga", 0.1667, 0.3333, 0.2211], ["Ga", 0.3333, 0.6667, 0.2211], ["Ga", 0.3333, 0.1667, 0.2211], ["Ga", 0.5, 0.5, 0.2211], ["Ga", 0.6667, 0.8333, 0.2211], ["Ga", 0.5, 0.0, 0.2211], ["Ga", 0.6667, 0.3333, 0.2211], ["Ga", 0.8333, 0.6667, 0.2211], ["Ga", 0.8333, 0.1667, 0.2211], ["N", 0.1667, 0.6667, 0.2347], ["N", 0.3333, 1.0, 0.2347], ["N", 0.1667, 0.1667, 0.2347], ["N", 0.3333, 0.5, 0.2347], ["N", 0.5, 0.8333, 0.2347], ["N", 0.5, 0.3333, 0.2347], ["N", 0.6667, 0.6667, 0.2347], ["N", 0.8333, 1.0, 0.2347], ["N", 0.6667, 0.1667, 0.2347], ["N", 0.8333, 0.5, 0.2347], ["N", 0.0, 0.8333, 0.2347], ["N", 1.0, 0.3333, 0.2347], ["H", 0.3333, 1.0, 0.2564], ["H", 0.1667, 0.1667, 0.2564], ["H", 0.3333, 0.5, 0.2564], ["H", 0.5, 0.8333, 0.2564], ["H", 0.6667, 0.6667, 0.2564], ["H", 0.6667, 0.1667, 0.2564], ["H", 0.8333, 0.5, 0.2564], ["H", 0.0, 0.8333, 0.2564], ["H", 1.0, 0.3333, 0.2564], ["Si", 0.1506, 0.7821, 0.75], ["Si", 0.4231, 0.4093, 0.7954], ["Al", 0.1246, 0.9207, 0.8378], ["O", 0.5389, 0.4585, 0.8738], ["N", 0.5608, 0.7142, 0.6943], ["O", 0.6572, 0.9433, 0.652], ["O", 0.1248, 0.4205, 0.7786], ["O", 0.0058, 0.7285, 0.7671], ["O", 0.2388, 0.7113, 0.7593], ["O", 0.8433, 0.3822, 0.9142], ["N", 0.0062, 0.4785, 0.9605], ["O", 0.6097, 0.7232, 0.635], ["O", 0.7795, 0.1055, 0.8294], ["Al", 0.221, 0.2153, 0.7167], ["Al", 0.1805, 0.5371, 0.7504], ["Al", 0.7213, 0.2326, 0.8454], ["Si", 0.529, 0.5333, 0.9035], ["O", 0.8492, 0.2483, 0.8726], ["O", 0.8922, 0.0925, 0.6844], ["O", 0.9818, 0.8349, 0.8164], ["Si", 0.478, 0.2848, 0.8749], ["O", 0.6136, 0.9566, 0.7208], ["Si", 0.9292, 0.971, 0.6953], ["O", 0.4168, 0.9272, 0.8415], ["Si", 0.4334, 0.9446, 0.923], ["O", 0.6775, 0.559, 0.918], ["O", 0.6912, 0.3359, 0.7705], ["O", 0.3489, 0.0154, 0.7075], ["Si", 0.4776, 0.5955, 0.7229], ["O", 0.8241, 0.9031, 0.7229], ["O", 0.28, 0.0426, 0.8231], ["O", 0.3639, 0.2139, 0.9603], ["O", 0.1608, 0.1522, 0.9137], ["N", 0.7044, 0.349, 0.6376], ["Al", 0.146, 0.4556, 0.9444], ["Si", 0.3085, 0.3282, 0.6504], ["Si", 0.3428, 0.9256, 0.6509], ["O", 0.1864, 0.3768, 0.6414], ["O", 0.0277, 0.6248, 0.8162], ["O", 0.1272, 0.7823, 0.8604], ["O", 0.7739, 0.3715, 0.8231], ["Si", 0.4689, 0.7114, 0.9414], ["N", 0.5284, 0.6923, 0.9081], ["O", 0.6023, 0.7862, 0.9621], ["O", 0.974, 0.9389, 0.9615], ["O", 0.8572, 0.1899, 0.6365], ["Si", 0.4345, 0.0726, 0.8296], ["O", 0.8452, 0.6637, 0.9629], ["O", 0.8668, 0.8489, 0.6718], ["O", 0.6547, 0.5295, 0.6756], ["O", 0.1701, 0.5724, 0.6817], ["Al", 0.138, 0.8682, 0.8939], ["Si", 0.6588, 0.8421, 0.7199], ["O", 0.4202, 0.8746, 0.6747], ["N", 0.1156, 0.7666, 0.7133], ["O", 0.5327, 0.4827, 0.7233], ["O", 0.2561, 0.1802, 0.6344], ["O", 0.5206, 0.7742, 0.856], ["O", 0.3472, 0.6453, 0.6401], ["O", 0.581, 0.728, 0.7468], ["O", 0.9161, 0.5414, 0.6826], ["O", 0.2648, 0.297, 0.7919], ["Si", 0.9584, 0.3909, 0.8914], ["O", 0.038, 0.5024, 0.7287], ["O", 0.284, 0.8225, 0.6239], ["O", 0.1282, 0.8152, 0.9634], ["O", 0.6679, 0.1451, 0.6793], ["O", 0.256, 0.6526, 0.8412], ["O", 0.0631, 0.5217, 0.6314], ["Si", 0.8456, 0.357, 0.9483], ["Si", 0.1582, 0.147, 0.8798], ["Si", 0.1045, 0.6363, 0.8459], ["O", 0.8102, 0.2034, 0.9598], ["O", 0.4578, 0.7842, 0.8018], ["Si", 0.5941, 0.2177, 0.6577], ["O", 0.981, 0.1473, 0.7921], ["Si", 0.5141, 0.4034, 0.6924], ["O", 0.3029, 0.9429, 0.9083], ["O", 0.5308, 0.364, 0.8057], ["O", 0.7401, 0.8977, 0.7927], ["N", 0.693, 0.3707, 0.9585], ["Al", 0.7181, 0.7011, 0.6598], ["O", 0.0899, 0.4054, 0.9091], ["O", 0.322, 0.5359, 0.7325], ["N", 0.3368, 0.3373, 0.686], ["O", 0.2005, 0.9137, 0.6631], ["O", 0.3899, 0.8029, 0.9399], ["O", 0.7442, 0.1254, 0.7738], ["O", 0.5473, 0.9504, 0.9002], ["Si", 0.6261, 0.1683, 0.7725], ["O", 0.4978, 0.0598, 0.9504], ["O", 0.5243, 0.1062, 0.744], ["Al", 0.7936, 0.509, 0.6576], ["Si", 0.7765, 0.092, 0.6629], ["O", 0.4993, 0.2503, 0.9075], ["Al", 0.5173, 0.0109, 0.7024], ["Al", 0.2709, 0.2743, 0.9378], ["O", 0.8192, 0.6505, 0.6356], ["Si", 0.1156, 0.273, 0.7752], ["N", 0.4703, 0.0817, 0.6376], ["Al", 0.5769, 0.7518, 0.7855], ["Si", 0.9942, 0.8131, 0.9495], ["O", 0.7824, 0.5856, 0.7971], ["Si", 0.1857, 0.5285, 0.6502], ["O", 0.1663, 0.3174, 0.9605], ["Al", 0.5147, 0.2252, 0.9425], ["O", 0.3254, 0.5853, 0.959], ["O", 0.3148, 0.2336, 0.8669], ["O", 0.5254, 0.1065, 0.7998], ["O", 0.0101, 0.5144, 0.8682], ["O", 0.2451, 0.951, 0.7578], ["Si", 0.9496, 0.6968, 0.7992], ["O", 0.4517, 0.4416, 0.6354], ["O", 0.4928, 0.5688, 0.7912], ["Si", 0.0534, 0.5925, 0.7012], ["N", 0.1026, 0.0293, 0.7026], ["O", 0.1094, 0.9832, 0.8717], ["Si", 0.3644, 0.0798, 0.7406], ["Si", 0.7003, 0.4183, 0.7999], ["Al", 0.8652, 0.0971, 0.8627], ["Si", 0.5945, 0.8423, 0.8862], ["O", 0.7596, 0.9419, 0.8802], ["O", 0.5409, 0.272, 0.6856], ["O", 0.0436, 0.1704, 0.8637], ["Si", 0.1705, 0.9226, 0.6964], ["O", 0.3529, 0.2153, 0.7389], ["N", 0.5397, 0.2002, 0.8535], ["Si", 0.8121, 0.0636, 0.7964], ["O", 0.9966, 0.791, 0.9163], ["O", 0.3885, 0.4268, 0.9204], ["Si", 0.4126, 0.783, 0.8338], ["Si", 0.6954, 0.5298, 0.9503], ["O", 0.5629, 0.515, 0.9666], ["O", 0.12, 0.2356, 0.7424], ["Al", 0.5101, 0.7738, 0.6604]]}, "definitions": "The barrier for holes is the channel's valence edge less the insulator's, and that for electrons is the insulator's conduction edge less the channel's. By our own rule, the glass's valence edge passes over one filled level for every 20 anions, which in oxides usually puts it 0.2 to 0.7 eV under the highest, and with nitrogen can put it further. Its conduction edge passes over up to as many empty levels that are spread over fewer than ten atoms.", "run_times": ["r²SCAN and HSE06 on the channel's crystal (4 atoms): 11 s on 16 vCPUs (Intel Xeon).", "melt, quench and vibrations of the glass with PET-MAD, 6 runs (119 atoms): 1,341 to 2,160 s each on 4 vCPUs (AMD EPYC, Intel Xeon).", "r²SCAN relaxation of the glass in the DFT code, 6 runs (119 atoms): 107 to 405 s each on 16 vCPUs (AMD EPYC, Intel Xeon).", "levels of the glass in the DFT code, once with HSE06 and twice with dielectric-dependent PBE0, 6 runs (119 atoms): 224 to 442 s each on 16 vCPUs (AMD EPYC, Intel Xeon).", "melt and quench of the insulator on the channel with PET-MAD, 10 runs (303 atoms): 1,388 to 3,026 s each on 16 vCPUs (AMD EPYC).", "r²SCAN relaxation of the stack in the DFT code, 10 runs (393 atoms): 323 to 1,605 s each on 16 vCPUs (Intel Xeon)."]}